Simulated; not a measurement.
{"defect": "La in place of Hf", "place": "2.5 Å from the electrode's outer plane at interface 1", "stack": "amorphous HfO₂ between TiN(001) electrodes", "series": ["La in place of the oxide's cation, in a stack of amorphous HfO₂ between TiN(001) electrodes, by its depth", "Impurities in place of the oxide's cation at interface 1, in a stack of amorphous HfO₂ between TiN(001) electrodes, by the element", "La in place of the oxide's cation at the interface, for amorphous HfO₂ between electrodes, by the electrode"], "model": "The clean cell has 289 atoms and an area of 116 Å², with sides of 10.8 and 10.8 Å. It repeats the electrode and the oxide with no vacuum, so it's a shorted capacitor with two interfaces, whose outer planes of metal are 18.8 Å apart. The electrode is 5 atomic planes of rock-salt TiN(001). It has r²SCAN's lattice. The oxide has its exact formula, with no further oxygen for the electrode. So thin a glass lies partly in layers along the electrodes. The learned potential PET-MAD melted the oxide and cooled it over 19 ps to its bulk's density, with springs that kept the electrode whole and the layers from mixing. r²SCAN took the lowest of 3 such stacks, tried 14 local disturbances on it (none of the last round lowered it by over 0.06 eV), and relaxed its atoms and period. It is one model, and a real interface has many structures. A barrier comes from a straight line through the oxide's inner potentials, extended towards the metal, though in a glass they can bend. ", "method": "Plane-wave PAW DFT, with waves that fade out about a cutoff of 510 eV and end at 561, a shifted 2×2×1 k-mesh and 0.2 eV of Gaussian smearing, extrapolated to none. The meta-GGA r²SCAN relaxed all the atoms. The screened hybrid HSE06, the meta-GGA LAK and the GGA PBEsol are single points on its structures. Each functional's last run had a search for lower electronic states, and a free spin unless a note says otherwise. A hybrid gives the oxide the widest gap of these, and is the least suited to the metal. The learned potential PET-MAD relaxed 13 starts at this site. r²SCAN relaxed 4 of the resulting forms. Before r²SCAN's lowest form was chosen, another learned potential relaxed 64 distortions of the best so far, and r²SCAN relaxed 1 of the new forms that it gave. The lattice is the clean stack's. Every formation energy includes r²SCAN's step to a 4×4×1 mesh, which is −0.03 eV. The oxide's band edges are its bulk's in the same functional, lined up by the potential at its inner atoms. A glass's lie in the tails of its bands. The cell is neutral, so any charge on the defect comes from the electrodes, whose Fermi level sets it. Every value is for this cell's 8.6 × 10¹³ defects per cm², with no correction to a lone defect. Inside the oxide that density favours smaller charges, lowers a positive defect's levels and raises a negative one's. No value has vibrations or temperature.", "known_errors": "Against 10 measured barriers for electrons, in stacks with stoichiometric interfaces, HSE06 was 1.34 eV off on average (42% of their size), mostly too low. That failed our check, as it did no better between like cases than predicting no change. Against 8 measured barriers for electrons, in stacks with oxidised interfaces, HSE06 was 0.80 eV off on average (25% of their size), mostly too low. That failed our check, as it did no better between like cases than predicting no change. A defect's shift of the barrier had the measured sign in 9 of 9 cases in HSE06, as a median over sites, though 7 of those medians were under 0.1 eV. No formation energy or size of a shift was checked. Where this model's barriers differ from a real gate's, a defect inside the oxide can take another charge there, and its energy differs by about its charge times that. In r²SCAN, doubling the cell's area (at one k-point) lowered the formation energies of charged defects inside the oxide by 0.07 to 0.21 eV in HfO₂ (four cases, averaging 3.5% of their mean size) and by 0.4 to 0.5 eV in SiO₂ (three, 23%). It moved two in amorphous Al₂O₃ by −0.1 and +0.7 eV, the second of which had rebuilt the small cell's glass, and two at an interface by up to 0.06 eV. A harder search, from other random starts, agreed within 0.02 eV in 22 of 23 sampled cases, and lowered one O vacancy in a glass by 1.4 eV (23%). Both used only PET-MAD. Further starts from another learned potential lowered 5 of 50 cases by over 0.1 eV, by a median of 0.4 eV (19%) and up to 4.8, and the method says whether this case had those. No search annealed, so a lower form can still be missed, above all in a glass.", "notes": ["In r²SCAN the bonding also changed over 5 Å from the defect (O207–Hf219 and Hf195–O242), which is particular to this model, and the bands' shifts include that dipole. Atoms there moved by up to 0.9 Å, so in another cell the energy could differ by half an eV or more.", "The barrier's shift is this form's, and not the defect's in general. In r²SCAN another form, in which no atom has left its site, is 0.95 eV higher, and at this cell's density shifts it by +0.00 eV instead of +0.38.", "In HSE06 the spins of far atoms differ from the clean stack's, which adds noise to that energy."], "conventions": "A formation energy exchanges atoms with double hcp La and hcp Hf. A solid element has its r²SCAN structure and no spin, and a hybrid's energy for a metal is a doubtful zero. Edges and peaks count from the Fermi level, and the near atoms' places from the defect, with z rising through the oxide from interface 1 to 2. The barrier runs from the Fermi level to the oxide's conduction edge. The bands' shift fades towards a far electrode because the two are shorted. The barrier's shift follows that of the bands back to the nearer interface, and a positive one raises the electrode's effective work function. A peak is one in the density of Kohn–Sham states on the oxide's atoms near the defect, between −5 and +2.8 eV, and isn't a charge transition level. An orbital of both spins that lay wholly on those atoms would count as two states.", "the_site_in_the_clean_stack_in_r²SCAN": [{"atom": "Hf229", "bonds_angstrom": ["O 1.97", "O 2.10", "O 2.10", "N 2.17", "O 2.17", "O 2.19"], "bader_charge": 2.61}], "formation_energy_eV": {"HSE06": -0.37, "LAK": -0.32, "r²SCAN": -0.41, "PBEsol": -0.43}, "electron_barrier_of_the_clean_interface_eV": {"HSE06": 1.32, "LAK": 1.04, "r²SCAN": 1.04, "PBEsol": 0.93}, "shift_of_that_barrier_eV": {"HSE06": 0.43, "LAK": 0.4, "r²SCAN": 0.38, "PBEsol": 0.35}, "agreement_of_the_functionals": {"formation_energy": "the same sign in all, with a spread of 0.11 eV, or 29% of its mean size", "shift_of_the_barrier": "the same sign in all, with a spread of 0.08 eV, or 21% of its mean size"}, "relaxed_structure": {"r²SCAN": {"bonds_angstrom": {"La290": {"O144": 2.26, "O182": 2.31, "O289": 2.4, "O186": 2.41, "O278": 2.52, "N121": 2.56}}, "new_bonds_between_host_atoms_angstrom": {"O144–Hf224": 2.06, "O148–Hf195": 2.07, "O153–Hf224": 2.33, "O182–Hf189": 2.19, "Hf195–O270": 2.66, "O207–Hf219": 2.41, "O208–Hf222": 2.54, "O223–Hf224": 2.01, "O255–Hf281": 2.53}, "broken_bonds_angstrom": {"Ti125–O144": 3.76, "O148–Hf224": 3.41, "Hf195–O242": 3.21, "O201–Hf224": 3.42}, "largest_move_of_a_host_atom_angstrom": {"within 5 Å": 1.43, "beyond": 0.87}, "near_atoms_angstrom": {"La290": [0.0, 0.0, 0.0], "O144": [-0.18, 2.01, 1.02], "O182": [0.1, -0.54, 2.25], "O289": [2.33, -0.36, -0.43], "O186": [-2.08, -1.15, -0.42], "O278": [0.46, -2.45, -0.37], "N121": [0.06, -0.53, -2.5], "Ti125": [-0.34, 1.54, -2.71], "Ti124": [2.18, -0.18, -2.54], "Ti129": [-2.05, -0.93, -2.53], "O220": [-2.94, -0.19, 1.78], "Hf161": [2.46, -2.5, 0.3], "Hf243": [-1.52, -3.17, -0.27], "O255": [2.79, -1.19, 1.91], "N113": [1.71, 1.89, -2.53], "Hf275": [-1.63, -1.25, 2.96], "N122": [-2.42, 1.1, -2.46]}}}, "other_minima_without_the_electronic_search": {"r²SCAN": [{"eV_higher": 0.95, "bonded_to": "five O and one N"}, {"eV_higher": 1.93, "bonded_to": "six O and one N"}]}, "electrons": {"HSE06": {"oxide_edges_nearest_the_defect_in_the_clean_stack_eV": {"valence": -4.25, "conduction": 1.31}, "those_edges_as_the_layer_of_defects_shifts_them_eV": {"valence": -4.05, "conduction": 1.5}, "peaks_that_it_adds_in_that_gap": "none found", "bader_electrons_gained_by_the_electrode": -0.42, "bader_charges": {"La290": 2.09, "O144": -1.37, "O182": -1.38, "O289": -1.38, "O186": -1.4, "O278": -1.39, "N121": -1.84}, "their_changes_from_the_clean_stack": {"O144": -0.01, "O182": 0.03, "O289": 0.02, "O186": 0.02, "O278": 0.02, "N121": 0.06}, "spin_on_the_near_atoms_muB": 0.26, "shift_of_the_oxide's_bands_eV_by_distance_from_that_interface": {"4 Å": 0.2, "7 Å": 0.29, "10 Å": 0.27, "12 Å": 0.18, "14 Å": 0.1}}, "LAK": {"oxide_edges_nearest_the_defect_in_the_clean_stack_eV": {"valence": -3.56, "conduction": 1.03}, "those_edges_as_the_layer_of_defects_shifts_them_eV": {"valence": -3.38, "conduction": 1.2}, "peaks_that_it_adds_in_that_gap": "none found", "bader_electrons_gained_by_the_electrode": -0.43, "bader_charges": {"La290": 2.08, "O144": -1.37, "O182": -1.37, "O289": -1.38, "O186": -1.4, "O278": -1.39, "N121": -1.86}, "their_changes_from_the_clean_stack": {"O144": 0.0, "O182": 0.03, "O289": 0.02, "O186": 0.03, "O278": 0.03, "N121": 0.07}, "spin_on_the_near_atoms_muB": 0.0, "shift_of_the_oxide's_bands_eV_by_distance_from_that_interface": {"4 Å": 0.18, "7 Å": 0.28, "10 Å": 0.25, "12 Å": 0.17, "14 Å": 0.1}}, "r²SCAN": {"oxide_edges_nearest_the_defect_in_the_clean_stack_eV": {"valence": -3.41, "conduction": 1.03}, "those_edges_as_the_layer_of_defects_shifts_them_eV": {"valence": -3.24, "conduction": 1.2}, "peaks_that_it_adds_in_that_gap": "none found", "bader_electrons_gained_by_the_electrode": -0.39, "bader_charges": {"La290": 2.06, "O144": -1.35, "O182": -1.35, "O289": -1.36, "O186": -1.37, "O278": -1.37, "N121": -1.8}, "their_changes_from_the_clean_stack": {"O144": 0.0, "O182": 0.03, "O289": 0.02, "O186": 0.03, "O278": 0.03, "N121": 0.06}, "spin_on_the_near_atoms_muB": 0.0, "shift_of_the_oxide's_bands_eV_by_distance_from_that_interface": {"4 Å": 0.17, "7 Å": 0.27, "10 Å": 0.24, "12 Å": 0.17, "14 Å": 0.09}}, "PBEsol": {"oxide_edges_nearest_the_defect_in_the_clean_stack_eV": {"valence": -2.97, "conduction": 0.92}, "those_edges_as_the_layer_of_defects_shifts_them_eV": {"valence": -2.81, "conduction": 1.08}, "peaks_that_it_adds_in_that_gap": "none found", "bader_electrons_gained_by_the_electrode": -0.35, "bader_charges": {"La290": 1.97, "O144": -1.29, "O182": -1.29, "O289": -1.3, "O186": -1.32, "O278": -1.31, "N121": -1.7}, "their_changes_from_the_clean_stack": {"O144": -0.01, "O182": 0.03, "O289": 0.02, "O186": 0.02, "O278": 0.03, "N121": 0.06}, "spin_on_the_near_atoms_muB": 0.0, "shift_of_the_oxide's_bands_eV_by_distance_from_that_interface": {"4 Å": 0.17, "7 Å": 0.24, "10 Å": 0.22, "12 Å": 0.16, "14 Å": 0.09}}}, "run_times": ["search of the defect's forms with the learned potential PET-MAD (289 atoms): 258 s on 16 vCPUs (Intel Xeon).", "relaxation with r²SCAN, 7 runs (289 atoms): 139 to 893 s each on 16 vCPUs (AMD EPYC, AMD EPYC 9R45).", "single point with r²SCAN, 4 runs (289 atoms): 343 to 1,332 s each on 32 vCPUs (AMD EPYC, Intel Xeon).", "relaxations with a learned potential, and not DFT (289 atoms): 14 s on one shared H100.", "single point with HSE06 (289 atoms): 304 s on one H200.", "run in the DFT code that needed a larger machine (289 atoms): 5,265 s on 60 vCPUs (Intel Xeon).", "single point with HSE06 (289 atoms): 463 s on one H100.", "single point with LAK, 2 runs (289 atoms): 721 to 1,317 s each on 32 vCPUs (AMD EPYC).", "single point with PBEsol, 2 runs (289 atoms): 436 to 2,345 s each on 32 vCPUs (AMD EPYC, Intel Xeon)."]}